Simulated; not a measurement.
{"formula": "FeS2", "space_group": "Pnnm", "property": "point defect", "of": {"defect": "P on S's site"}, "method": {"name": "DD-RSH-CAM supercell at one k-point, with the atoms held where r²SCAN left them after a search in PBEsol, and corrected for its size", "program": "VASP 6.6.1, with our DFT code for the band gap and the permittivities, our DFT code for the step to the valence-band top, and pydefect 0.10.1 for the correction", "known_error": "Four deep acceptors' levels were 0.4 to 1.2 eV deeper than measured. Any check of this hybrid's levels against measurement, here or in the notes, used r²SCAN's step from the supercell's highest filled level to the valence-band top. None was repeated with the hybrid's own step, which is used here. That step is calculated in our DFT code, and is taken to be the same in VASP."}, "notes": ["Charges from +1 to −1 were calculated, in a supercell of 60 atoms whose images lie 9.7 Å apart. There, at one mean-value k-point, away from Γ, VASP relaxed eight defect structures with PBEsol, and then, with r²SCAN, the best at each charge that the defect held. A relaxation stops, often at its first step in the second functional, once it is predicted to gain under 4 meV more in the first or 8 meV in the second, and that gain is counted. One that runs out of steps may have up to 50 meV left. The size correction (after Kumagai and Oba) uses a static permittivity of 16 to 20 by axis.", "This method has missed carriers that trap themselves on low-spin Co in its oxides, so it may miss one on Fe here, and a level near a band edge may in truth be deeper.", "Only the nearest neighbours are listed, so longer bonds may be left out.", "The remaining notes are on the crystal's structure and ground state.", "The gap in r²SCAN is typically 20 to 30% too narrow, by our tests."], "caution": "Some of these results are doubtful; see the notes after them.", "values": {"host_band_gap_eV": 2.17, "stable_charges": null, "transition_levels": [{"charges": "0/-1", "above_valence_band_eV": 1.39, "below_conduction_band_eV": 0.78}]}, "structure": {"cell": {"a": 4.431, "b": 5.401, "c": 3.379}, "sites": [["Fe", "2a", 0, 0, 0], ["S", "4g", 0.201, 0.3778, 0]], "relaxed_in": "r²SCAN", "starting_structure": "a measured one from the Crystallography Open Database"}, "ground_state": {"method": "r²SCAN", "program": "our DFT code", "energy_above_hull_meV_per_atom": 0, "magnetic_order": "none"}, "notes_on_the_results": {"notes": ["VASP then ran DD-RSH-CAM on three of the defect's structures and on the perfect cell, with the atoms held. Those are the states that were stable in r²SCAN or might become so, and the hybrid hasn't tested any other charge. The valence-band top is the perfect cell's highest level, moved by DD-RSH-CAM's own step from its k-point to the true top, and the gap of 2.2 eV is DD-RSH-CAM's by our DFT code. The step from the perfect cell's highest filled level to the valence-band top is 0.54 eV, by two DD-RSH-CAM runs in our DFT code on r²SCAN's structures: the perfect supercell at its one k-point, and the crystal's own cell on a k-mesh. Having only one k-point shifts that level, usually downwards through the exact exchange, and counting the step from it cancels that error. DD-RSH-CAM's share of exact exchange falls from 100% at short range to 7% at long range, which is the inverse of the crystal's electronic permittivity, and is half way between at 0.3 Å. Where a band edge is made of d levels whose shell isn't full, DD-RSH-CAM's gap can be far too wide: by 1 to 3 eV in the monoxides from MnO to NiO (Liu et al., 2020, J. Phys.: Condens. Matter 32, 015502). In our tests it is 0.7 eV too wide in TiO₂, whose shell is empty, and in LiCoO₂, whose cobalt has no moment, it is 6.5 eV where HSE06 gives 4.2.", "The level (0/−1) lies 1.39 eV above the valence-band top and 0.78 eV below the conduction-band bottom. It isn't known whether the defect can turn positive.", "Counting from the valence-band top, the study from r²SCAN's energies, in HSE06's gap of 2.2 eV, has (+1/0) at 0.57 eV; (0/−1) at 1.00 eV. That puts (+1/0) 1.67 eV and (0/−1) 1.23 eV below HSE06's conduction-band bottom. Not all of that study's levels are settled.", "At a charge of −1, it has 1 S at 2.17 Å and 3 Fe at 2.25 Å, where S had 1 S at 2.22 Å and 3 Fe at 2.24 Å. At a charge of 0, with one unpaired electron and 73% of the atoms' spin on one Fe, it has 1 S at 2.15 Å and 3 Fe at 2.19 to 2.24 Å, where S had 1 S at 2.22 Å and 3 Fe at 2.24 Å.", "At a charge of +1, DD-RSH-CAM leaves a force of 1.6 eV/Å, net of any in the perfect cell, on an atom of a localised state that misses being stable by 0.39 eV, so that state might gain up to some tenths of an eV by relaxing.", "With two or more holes, this defect may have a lower structure than the search found, since the atoms around it can then bond or move in more ways than were tried. So the values that this is likeliest to change aren't given, and the others are for the structures that were found."]}, "run_times": {"this_property": ["Our DFT code, r²SCAN DFPT permittivity and Born charges with their ground state (6 atoms, 200 k-points, further k-points of its own for the field's response): 24 s on 4 vCPUs (Intel Xeon).", "Our DFT code, RPA@r²SCAN dielectric matrix at one q-point with its ground state (6 atoms, 8 k-points, 726 empty bands, 150 eV screening cutoff): 16 s on 4 vCPUs (Intel Xeon).", "Our DFT code, DD-RSH-CAM single point (6 atoms, 250 k-points): 43 s on 16 vCPUs (Intel Xeon).", "Our DFT code, DD-RSH-CAM's screened stand-in single point with band energies (6 atoms, 250 k-points, bands at 10 k-points): 2.7 min on 16 vCPUs (Intel Xeon).", "Our DFT code, r²SCAN single point (6 atoms, 120 k-points): 3 s on 4 vCPUs (Intel Xeon 6975P-C).", "Our DFT code, HSE06 single point with band energies (6 atoms, 250 k-points, bands at 10 k-points): 1.9 min on 16 vCPUs (Intel Xeon).", "Our DFT code, r²SCAN single point with band energies (6 atoms, 324 k-points, bands at 4 k-points): 12 s on 4 vCPUs (AMD EPYC 7R43).", "Our DFT code, r²SCAN DFPT Γ-point phonons, permittivity and Born charges with their ground state (6 atoms, 200 k-points, further k-points of its own for the field's response): 47 s on 4 vCPUs (Intel Xeon Platinum 8275CL).", "pydefect, finite-size charge corrections, 10 runs: 2 to 3 s each on 4 vCPUs, summing to 22 s.", "Our DFT code, DD-RSH-CAM single point of the perfect supercell for the step to the valence-band top (60 atoms, 1 k-point): 12 s on 16 vCPUs (Intel Xeon).", "Our DFT code, DD-RSH-CAM single point with band edges for the step to the valence-band top (6 atoms, 240 k-points): 8 s on 16 vCPUs (Intel Xeon).", "Its runs, timed or not, include those on the perfect crystal, and the semilocal search for the defect's structures."]}}